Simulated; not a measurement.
{"material": "amorphous Zr₀.₉Al₀.₁O₁.₉₅ on GaN", "family": "amorphous insulators on GaN and silicon carbide", "design": {"channel": "GaN", "host": "Zr", "guest": "Al", "share": 0.1, "nitrogen": 0}, "what": "one periodic stack of amorphous Zr₀.₉Al₀.₁O₁.₉₅ and GaN(0001), with two interfaces", "formula": "Al4Ga120Zr33H18N120O81", "method": "Quenched from the melt with the learned potential PET-MAD, and partly relaxed in r²SCAN with the channel's inner planes held. The barriers use this stack's line-up, HSE06 edges for the channel, and dielectric-dependent PBE0 edges for the vibrating glass. The channel is two mirrored halves, whose backs are capped with hydrogen and face each other across a gap.", "check_against_measurements": {"summary": "Barriers for holes were compared with 18 photoemission values from three groups, mostly of simple oxides on GaN. A change of insulator within one group's values was 0.63 eV off, against 1.03 eV for predicting no change, but among the metal oxides alone it was hardly better than predicting no change. Barriers for electrons failed the same check (1.6 eV off, no better than no change), and oxynitrides, the interface's own dipole and the other properties are unchecked.", "properties": {"barrier for holes": {"bar": "missed, with an error in a change of 0.63 eV, where 0.5 was allowed and predicting no change gives 1.03", "least_change_taken_as_resolved": "0.65 eV"}}, "failed": {"barrier for electrons": "an error in a change of 1.63 eV, against a bar of 0.50 and 1.60 for predicting no change"}}, "known_limit": "Against 12 measured cases on GaN and SiC, ten of this method's conduction edges were within about 0.8 eV, as often high as low. MgO's was about 3 eV too low, and that of an oxide of Al and Ti 1.5 eV too high. So a change in the barrier for electrons between insulators was no better than predicting none.", "caveats": ["By our own rule, a cell is partly crystallised if its cations' strongest Bragg peak is over half a perfect crystal's. Glassy ones have 0.15 to 0.4 of it, and some lie between.", "The hybrid's gaps of these glasses can miss those of real films by about 2 eV either way. Silica's is 9.9 eV against a measured 8.9 (Afanas'ev and Stesmans, 2000), and MgO's barriers on GaN are 2.3 eV for holes and 0.1 for electrons, against a measured 1.2 and 2.8 (Supardan and colleagues, 2019)."], "against_photoemission": "This very pair wasn't compared. In the check's ZrO₂ on GaN, the insulator's conduction edge over the channel's valence edge is 0.32 eV below one group's measured value, and the barrier for holes is 0.75 eV above one group's measured value. This design may miss by another amount.", "quench_ps": 13.8, "partly_crystallised": false, "strongest_bragg_peak_of_the_cations": 0.295, "barriers_ev": {"electrons": 1.651, "holes": 0.839}, "r2scan_gap_at_one_k_point_ev": 2.372, "largest_force_left_ev_angstrom": 0.037, "structure_from_learned_potential": {"lattice_angstrom": [[9.567, 5.524, 0.0], [-9.567, 5.524, 0.0], [0.0, 0.0, 45.75]], "sites_fractional": [["Ga", 0.0032, 0.5076, 0.6111], ["Ga", 0.1698, 0.8388, 0.6143], ["Ga", 0.0034, 0.0049, 0.6134], ["Ga", 0.17, 0.3373, 0.6125], ["Ga", 0.3393, 0.6735, 0.6119], ["Ga", 0.338, 0.1722, 0.6143], ["Ga", 0.5023, 0.5055, 0.6135], ["Ga", 0.6724, 0.8394, 0.6119], ["Ga", 0.5056, 0.0037, 0.6135], ["Ga", 0.6717, 0.3369, 0.6143], ["Ga", 0.8353, 0.6739, 0.6129], ["Ga", 0.8418, 0.1725, 0.6135], ["N", 0.1728, 0.6751, 0.5988], ["N", 0.338, 0.0052, 0.6005], ["N", 0.1707, 0.1709, 0.5995], ["N", 0.3355, 0.5036, 0.5988], ["N", 0.5051, 0.8383, 0.5987], ["N", 0.5046, 0.3383, 0.6005], ["N", 0.6677, 0.6692, 0.5988], ["N", 0.8385, 0.0059, 0.5988], ["N", 0.6734, 0.1711, 0.5994], ["N", 0.8344, 0.5054, 0.5994], ["N", 0.0041, 0.8391, 0.5991], ["N", 0.0046, 0.3398, 0.599], ["Ga", 0.1679, 0.6685, 0.5563], ["Ga", 0.3338, 0.0006, 0.5572], ["Ga", 0.1672, 0.1669, 0.5567], ["Ga", 0.3337, 0.5003, 0.5563], ["Ga", 0.5008, 0.8342, 0.5563], ["Ga", 0.5007, 0.3339, 0.5572], ["Ga", 0.6667, 0.6666, 0.5564], ["Ga", 0.8343, 0.001, 0.5564], ["Ga", 0.6678, 0.1673, 0.5569], ["Ga", 0.8327, 0.5004, 0.5566], ["Ga", 0.0007, 0.8342, 0.5567], ["Ga", 0.0003, 0.3337, 0.5563], ["N", 0.0, 0.5, 0.5425], ["N", 0.1667, 0.8333, 0.5425], ["N", 0.0, 0.0, 0.5425], ["N", 0.1667, 0.3333, 0.5425], ["N", 0.3333, 0.6667, 0.5425], ["N", 0.3333, 0.1667, 0.5425], ["N", 0.5, 0.5, 0.5425], ["N", 0.6667, 0.8333, 0.5425], ["N", 0.5, 0.0, 0.5425], ["N", 0.6667, 0.3333, 0.5425], ["N", 0.8333, 0.6667, 0.5425], ["N", 0.8333, 0.1667, 0.5425], ["Ga", 0.0, 0.5, 0.4997], ["Ga", 0.1667, 0.8333, 0.4997], ["Ga", 0.0, 0.0, 0.4997], ["Ga", 0.1667, 0.3333, 0.4997], ["Ga", 0.3333, 0.6667, 0.4997], ["Ga", 0.3333, 0.1667, 0.4997], ["Ga", 0.5, 0.5, 0.4997], ["Ga", 0.6667, 0.8333, 0.4997], ["Ga", 0.5, 0.0, 0.4997], ["Ga", 0.6667, 0.3333, 0.4997], ["Ga", 0.8333, 0.6667, 0.4997], ["Ga", 0.8333, 0.1667, 0.4997], ["N", 0.1667, 0.6667, 0.4857], ["N", 0.3333, 1.0, 0.4857], ["N", 0.1667, 0.1667, 0.4857], ["N", 0.3333, 0.5, 0.4857], ["N", 0.5, 0.8333, 0.4857], ["N", 0.5, 0.3333, 0.4857], ["N", 0.6667, 0.6667, 0.4857], ["N", 0.8333, 1.0, 0.4857], ["N", 0.6667, 0.1667, 0.4857], ["N", 0.8333, 0.5, 0.4857], ["N", 0.0, 0.8333, 0.4857], ["N", 1.0, 0.3333, 0.4857], ["Ga", 0.1667, 0.6667, 0.443], ["Ga", 0.3333, 1.0, 0.443], ["Ga", 0.1667, 0.1667, 0.443], ["Ga", 0.3333, 0.5, 0.443], ["Ga", 0.5, 0.8333, 0.443], ["Ga", 0.5, 0.3333, 0.443], ["Ga", 0.6667, 0.6667, 0.443], ["Ga", 0.8333, 1.0, 0.443], ["Ga", 0.6667, 0.1667, 0.443], ["Ga", 0.8333, 0.5, 0.443], ["Ga", 0.0, 0.8333, 0.443], ["Ga", 1.0, 0.3333, 0.443], ["N", 0.0, 0.5, 0.429], ["N", 0.1667, 0.8333, 0.429], ["N", 0.0, 0.0, 0.429], ["N", 0.1667, 0.3333, 0.429], ["N", 0.3333, 0.6667, 0.429], ["N", 0.3333, 0.1667, 0.429], ["N", 0.5, 0.5, 0.429], ["N", 0.6667, 0.8333, 0.429], ["N", 0.5, 0.0, 0.429], ["N", 0.6667, 0.3333, 0.429], ["N", 0.8333, 0.6667, 0.429], ["N", 0.8333, 0.1667, 0.429], ["Ga", 0.0, 0.5, 0.3862], ["Ga", 0.1667, 0.8333, 0.3862], ["Ga", 0.0, 0.0, 0.3862], ["Ga", 0.1667, 0.3333, 0.3862], ["Ga", 0.3333, 0.6667, 0.3862], ["Ga", 0.3333, 0.1667, 0.3862], ["Ga", 0.5, 0.5, 0.3862], ["Ga", 0.6667, 0.8333, 0.3862], ["Ga", 0.5, 0.0, 0.3862], ["Ga", 0.6667, 0.3333, 0.3862], ["Ga", 0.8333, 0.6667, 0.3862], ["Ga", 0.8333, 0.1667, 0.3862], ["N", 0.1667, 0.6667, 0.3722], ["N", 0.3333, 1.0, 0.3722], ["N", 0.1667, 0.1667, 0.3722], ["N", 0.3333, 0.5, 0.3722], ["N", 0.5, 0.8333, 0.3722], ["N", 0.5, 0.3333, 0.3722], ["N", 0.6667, 0.6667, 0.3722], ["N", 0.8333, 1.0, 0.3722], ["N", 0.6667, 0.1667, 0.3722], ["N", 0.8333, 0.5, 0.3722], ["N", 0.0, 0.8333, 0.3722], ["N", 1.0, 0.3333, 0.3722], ["H", 0.3333, 1.0, 0.3499], ["H", 0.1667, 0.1667, 0.3499], ["H", 0.3333, 0.5, 0.3499], ["H", 0.5, 0.8333, 0.3499], ["H", 0.6667, 0.6667, 0.3499], ["H", 0.6667, 0.1667, 0.3499], ["H", 0.8333, 0.5, 0.3499], ["H", 0.0, 0.8333, 0.3499], ["H", 1.0, 0.3333, 0.3499], ["Ga", 0.9979, 0.4954, 0.0001], ["Ga", 0.1729, 0.831, 0.999], ["Ga", 0.0081, 0.9983, 0.9978], ["Ga", 0.1649, 0.3305, 0.997], ["Ga", 0.331, 0.6611, 1.0], ["Ga", 0.3381, 0.1633, 0.9981], ["Ga", 0.5019, 0.4977, 0.008], ["Ga", 0.6725, 0.8341, 0.0002], ["Ga", 0.5001, 0.9899, 0.9994], ["Ga", 0.6683, 0.3283, 0.0018], ["Ga", 0.8395, 0.6654, 0.0027], ["Ga", 0.8397, 0.1667, 0.9998], ["N", 0.1651, 0.6628, 0.014], ["N", 0.3381, 0.9983, 0.0137], ["N", 0.1724, 0.1675, 0.0118], ["N", 0.3325, 0.4947, 0.0136], ["N", 0.5011, 0.8251, 0.0143], ["N", 0.4999, 0.3294, 0.0147], ["N", 0.6696, 0.6656, 0.0146], ["N", 0.8419, 0.9997, 0.0138], ["N", 0.6666, 0.1594, 0.0136], ["N", 0.8328, 0.4959, 0.0153], ["N", 0.0074, 0.8332, 0.0141], ["N", 0.0033, 0.3325, 0.0143], ["Ga", 0.1659, 0.6665, 0.0565], ["Ga", 0.334, 0.9996, 0.0563], ["Ga", 0.1673, 0.1669, 0.0553], ["Ga", 0.3306, 0.499, 0.0571], ["Ga", 0.5001, 0.8324, 0.0567], ["Ga", 0.4994, 0.3305, 0.0577], ["Ga", 0.6685, 0.6686, 0.0578], ["Ga", 0.8355, 0.0006, 0.0563], ["Ga", 0.6667, 0.1647, 0.0565], ["Ga", 0.8339, 0.4993, 0.0574], ["Ga", 0.0023, 0.8348, 0.0566], ["Ga", 0.0004, 0.3332, 0.0565], ["N", 0.0, 0.5, 0.0708], ["N", 0.1667, 0.8333, 0.0708], ["N", 0.0, 0.0, 0.0708], ["N", 0.1667, 0.3333, 0.0708], ["N", 0.3333, 0.6667, 0.0708], ["N", 0.3333, 0.1667, 0.0708], ["N", 0.5, 0.5, 0.0708], ["N", 0.6667, 0.8333, 0.0708], ["N", 0.5, 0.0, 0.0708], ["N", 0.6667, 0.3333, 0.0708], ["N", 0.8333, 0.6667, 0.0708], ["N", 0.8333, 0.1667, 0.0708], ["Ga", 0.0, 0.5, 0.1135], ["Ga", 0.1667, 0.8333, 0.1135], ["Ga", 0.0, 0.0, 0.1135], ["Ga", 0.1667, 0.3333, 0.1135], ["Ga", 0.3333, 0.6667, 0.1135], ["Ga", 0.3333, 0.1667, 0.1135], ["Ga", 0.5, 0.5, 0.1135], ["Ga", 0.6667, 0.8333, 0.1135], ["Ga", 0.5, 0.0, 0.1135], ["Ga", 0.6667, 0.3333, 0.1135], ["Ga", 0.8333, 0.6667, 0.1135], ["Ga", 0.8333, 0.1667, 0.1135], ["N", 0.1667, 0.6667, 0.1275], ["N", 0.3333, 1.0, 0.1275], ["N", 0.1667, 0.1667, 0.1275], ["N", 0.3333, 0.5, 0.1275], ["N", 0.5, 0.8333, 0.1275], ["N", 0.5, 0.3333, 0.1275], ["N", 0.6667, 0.6667, 0.1275], ["N", 0.8333, 1.0, 0.1275], ["N", 0.6667, 0.1667, 0.1275], ["N", 0.8333, 0.5, 0.1275], ["N", 0.0, 0.8333, 0.1275], ["N", 1.0, 0.3333, 0.1275], ["Ga", 0.1667, 0.6667, 0.1703], ["Ga", 0.3333, 1.0, 0.1703], ["Ga", 0.1667, 0.1667, 0.1703], ["Ga", 0.3333, 0.5, 0.1703], ["Ga", 0.5, 0.8333, 0.1703], ["Ga", 0.5, 0.3333, 0.1703], ["Ga", 0.6667, 0.6667, 0.1703], ["Ga", 0.8333, 1.0, 0.1703], ["Ga", 0.6667, 0.1667, 0.1703], ["Ga", 0.8333, 0.5, 0.1703], ["Ga", 0.0, 0.8333, 0.1703], ["Ga", 1.0, 0.3333, 0.1703], ["N", 0.0, 0.5, 0.1843], ["N", 0.1667, 0.8333, 0.1843], ["N", 0.0, 0.0, 0.1843], ["N", 0.1667, 0.3333, 0.1843], ["N", 0.3333, 0.6667, 0.1843], ["N", 0.3333, 0.1667, 0.1843], ["N", 0.5, 0.5, 0.1843], ["N", 0.6667, 0.8333, 0.1843], ["N", 0.5, 0.0, 0.1843], ["N", 0.6667, 0.3333, 0.1843], ["N", 0.8333, 0.6667, 0.1843], ["N", 0.8333, 0.1667, 0.1843], ["Ga", 0.0, 0.5, 0.2271], ["Ga", 0.1667, 0.8333, 0.2271], ["Ga", 0.0, 0.0, 0.2271], ["Ga", 0.1667, 0.3333, 0.2271], ["Ga", 0.3333, 0.6667, 0.2271], ["Ga", 0.3333, 0.1667, 0.2271], ["Ga", 0.5, 0.5, 0.2271], ["Ga", 0.6667, 0.8333, 0.2271], ["Ga", 0.5, 0.0, 0.2271], ["Ga", 0.6667, 0.3333, 0.2271], ["Ga", 0.8333, 0.6667, 0.2271], ["Ga", 0.8333, 0.1667, 0.2271], ["N", 0.1667, 0.6667, 0.2411], ["N", 0.3333, 1.0, 0.2411], ["N", 0.1667, 0.1667, 0.2411], ["N", 0.3333, 0.5, 0.2411], ["N", 0.5, 0.8333, 0.2411], ["N", 0.5, 0.3333, 0.2411], ["N", 0.6667, 0.6667, 0.2411], ["N", 0.8333, 1.0, 0.2411], ["N", 0.6667, 0.1667, 0.2411], ["N", 0.8333, 0.5, 0.2411], ["N", 0.0, 0.8333, 0.2411], ["N", 1.0, 0.3333, 0.2411], ["H", 0.3333, 1.0, 0.2634], ["H", 0.1667, 0.1667, 0.2634], ["H", 0.3333, 0.5, 0.2634], ["H", 0.5, 0.8333, 0.2634], ["H", 0.6667, 0.6667, 0.2634], ["H", 0.6667, 0.1667, 0.2634], ["H", 0.8333, 0.5, 0.2634], ["H", 0.0, 0.8333, 0.2634], ["H", 1.0, 0.3333, 0.2634], ["O", 0.0279, 0.6716, 0.7544], ["Zr", 0.6794, 0.1609, 0.6736], ["Zr", 0.8601, 0.6903, 0.7709], ["Zr", 0.9457, 0.2047, 0.8525], ["Zr", 0.4285, 0.0443, 0.7457], ["O", 0.0241, 0.5395, 0.651], ["O", 0.6025, 0.5029, 0.8292], ["O", 0.3498, 0.6709, 0.6527], ["O", 0.8404, 0.668, 0.9627], ["O", 0.8882, 0.8699, 0.7517], ["O", 0.1323, 0.6325, 0.7023], ["Zr", 0.6553, 0.3743, 0.7278], ["O", 0.0184, 0.8531, 0.9092], ["O", 0.101, 0.8786, 0.8548], ["Zr", 0.4472, 0.9011, 0.8059], ["Al", 0.5172, 0.2256, 0.9348], ["Zr", 0.2045, 0.9756, 0.9297], ["O", 0.6826, 0.3164, 0.654], ["O", 0.8512, 0.0113, 0.6973], ["Zr", 0.5641, 0.1548, 0.8771], ["O", 0.2964, 0.0174, 0.7143], ["O", 0.8384, 0.1641, 0.96], ["O", 0.3613, 0.1544, 0.9581], ["O", 0.1463, 0.3445, 0.9575], ["O", 0.4186, 0.4401, 0.8848], ["Zr", 0.1742, 0.0089, 0.6823], ["O", 0.6113, 0.1707, 0.7151], ["O", 0.2979, 0.6363, 0.9608], ["O", 0.2398, 0.8326, 0.904], ["O", 0.8514, 0.509, 0.7082], ["O", 0.24, 0.5843, 0.9058], ["Zr", 0.5472, 0.6607, 0.8138], ["O", 0.1663, 0.5282, 0.7596], ["Zr", 0.7279, 0.8899, 0.7324], ["O", 0.5873, 0.0459, 0.7774], ["O", 0.3714, 0.69, 0.7952], ["O", 0.8908, 0.1131, 0.8086], ["O", 0.8978, 0.3215, 0.8253], ["O", 0.8464, 0.6988, 0.653], ["O", 0.9491, 0.5311, 0.9081], ["Zr", 0.8528, 0.83, 0.9336], ["O", 0.6062, 0.3812, 0.9128], ["Zr", 0.8438, 0.4677, 0.835], ["Zr", 0.6696, 0.8985, 0.8705], ["Zr", 0.7821, 0.1999, 0.7866], ["O", 0.3388, 0.227, 0.8188], ["O", 0.63, 0.1557, 0.9195], ["O", 0.7773, 0.7513, 0.8051], ["Zr", 0.0015, 0.4703, 0.7309], ["O", 0.3895, 0.113, 0.905], ["O", 0.6527, 0.3353, 0.9623], ["O", 0.8332, 0.3428, 0.7546], ["Zr", 0.0779, 0.4321, 0.9305], ["O", 0.669, 0.3508, 0.8622], ["O", 0.7051, 0.7379, 0.7011], ["O", 0.6889, 0.3192, 0.8043], ["Zr", 0.3522, 0.7829, 0.931], ["O", 0.8266, 0.0768, 0.755], ["O", 0.3254, 0.1795, 0.6551], ["O", 0.4428, 0.0342, 0.8425], ["O", 0.4999, 0.2499, 0.757], ["Zr", 0.9004, 0.8267, 0.8413], ["O", 0.1554, 0.8459, 0.6548], ["Al", 0.9948, 0.173, 0.6798], ["Zr", 0.3482, 0.345, 0.682], ["O", 0.4019, 0.615, 0.8459], ["O", 0.4814, 0.5097, 0.6541], ["O", 0.518, 0.8103, 0.715], ["O", 0.5314, 0.0077, 0.6532], ["O", 0.0478, 0.9535, 0.8062], ["O", 0.5262, 0.8658, 0.9031], ["O", 0.3435, 0.5285, 0.7026], ["Zr", 0.6221, 0.5133, 0.8773], ["O", 0.0547, 0.5662, 0.8503], ["O", 0.7422, 0.6409, 0.9123], ["O", 0.1499, 0.2314, 0.7762], ["O", 0.9889, 0.8444, 0.6965], ["O", 0.0337, 0.9759, 0.958], ["O", 0.1553, 0.1813, 0.6965], ["Zr", 0.3897, 0.6726, 0.7491], ["O", 0.9949, 0.0106, 0.6541], ["O", 0.9402, 0.6223, 0.8045], ["O", 0.861, 0.1804, 0.6546], ["O", 0.0208, 0.3437, 0.7006], ["Zr", 0.1412, 0.6623, 0.7879], ["O", 0.237, 0.8128, 0.8166], ["Zr", 0.9814, 0.6707, 0.6792], ["O", 0.8594, 0.6355, 0.8613], ["Zr", 0.7948, 0.5029, 0.9358], ["O", 0.8917, 0.9951, 0.8568], ["O", 0.5924, 0.8735, 0.8275], ["O", 0.1611, 0.3265, 0.8372], ["Zr", 0.0625, 0.6991, 0.8803], ["O", 0.5103, 0.3823, 0.7053], ["Zr", 0.5293, 0.3528, 0.7967], ["Zr", 0.2459, 0.0083, 0.8239], ["O", 0.4126, 0.4665, 0.7914], ["O", 0.5022, 0.944, 0.9596], ["O", 0.1642, 0.3407, 0.6538], ["Zr", 0.6903, 0.0186, 0.9365], ["O", 0.7948, 0.9508, 0.9096], ["O", 0.9639, 0.4789, 0.9604], ["O", 0.3379, 0.8224, 0.7575], ["O", 0.6852, 0.8295, 0.6519], ["Al", 0.8443, 0.8578, 0.6746], ["Zr", 0.1744, 0.5182, 0.6741], ["Zr", 0.2701, 0.4736, 0.8715], ["O", 0.3423, 0.0247, 0.7858], ["Al", 0.2545, 0.3229, 0.8057], ["O", 0.6813, 0.7273, 0.8598], ["Zr", 0.979, 0.0555, 0.7781], ["Zr", 0.5251, 0.6934, 0.6791], ["O", 0.6866, 0.514, 0.7624], ["O", 0.5846, 0.74, 0.7648], ["O", 0.729, 0.1128, 0.8669], ["O", 0.2168, 0.847, 0.9589], ["O", 0.0474, 0.3195, 0.8904], ["O", 0.7044, 0.852, 0.9607]]}, "structure_after_r2scan": {"lattice_angstrom": [[9.567, 5.524, 0.0], [-9.567, 5.524, 0.0], [0.0, 0.0, 45.75]], "sites_fractional": [["Ga", 0.9987, 0.5051, 0.6112], ["Ga", 0.165, 0.8358, 0.6145], ["Ga", 0.9985, 0.0015, 0.613], ["Ga", 0.1656, 0.3354, 0.6128], ["Ga", 0.3348, 0.6704, 0.612], ["Ga", 0.333, 0.1698, 0.6142], ["Ga", 0.498, 0.5023, 0.6136], ["Ga", 0.6682, 0.8368, 0.6117], ["Ga", 0.5015, 0.001, 0.6133], ["Ga", 0.6671, 0.3337, 0.6142], ["Ga", 0.8309, 0.6709, 0.6126], ["Ga", 0.8376, 0.1703, 0.6136], ["N", 0.1689, 0.6727, 0.5989], ["N", 0.3338, 0.0029, 0.6006], ["N", 0.1661, 0.1689, 0.5995], ["N", 0.3318, 0.501, 0.5988], ["N", 0.5008, 0.8355, 0.5987], ["N", 0.5004, 0.3356, 0.6005], ["N", 0.6633, 0.6665, 0.5987], ["N", 0.8343, 0.0039, 0.5987], ["N", 0.6695, 0.1685, 0.5993], ["N", 0.8301, 0.5024, 0.5994], ["N", 0.0001, 0.8362, 0.5988], ["N", 0.0005, 0.3377, 0.599], ["Ga", 0.1674, 0.6683, 0.5564], ["Ga", 0.3332, 0.0003, 0.5573], ["Ga", 0.1666, 0.1668, 0.5568], ["Ga", 0.3332, 0.4999, 0.5565], ["Ga", 0.5002, 0.8339, 0.5563], ["Ga", 0.5002, 0.3336, 0.5572], ["Ga", 0.6661, 0.6662, 0.5564], ["Ga", 0.8338, 0.0009, 0.5564], ["Ga", 0.6674, 0.1669, 0.5569], ["Ga", 0.8322, 0.5001, 0.5566], ["Ga", 0.0003, 0.8338, 0.5566], ["Ga", 1.0, 0.3335, 0.5564], ["N", 0.0, 0.5, 0.5425], ["N", 0.1667, 0.8333, 0.5425], ["N", 0.0, 0.0, 0.5425], ["N", 0.1667, 0.3333, 0.5425], ["N", 0.3333, 0.6667, 0.5425], ["N", 0.3333, 0.1667, 0.5425], ["N", 0.5, 0.5, 0.5425], ["N", 0.6667, 0.8333, 0.5425], ["N", 0.5, 0.0, 0.5425], ["N", 0.6667, 0.3333, 0.5425], ["N", 0.8333, 0.6667, 0.5425], ["N", 0.8333, 0.1667, 0.5425], ["Ga", 0.0, 0.5, 0.4997], ["Ga", 0.1667, 0.8333, 0.4997], ["Ga", 0.0, 0.0, 0.4997], ["Ga", 0.1667, 0.3333, 0.4997], ["Ga", 0.3333, 0.6667, 0.4997], ["Ga", 0.3333, 0.1667, 0.4997], ["Ga", 0.5, 0.5, 0.4997], ["Ga", 0.6667, 0.8333, 0.4997], ["Ga", 0.5, 0.0, 0.4997], ["Ga", 0.6667, 0.3333, 0.4997], ["Ga", 0.8333, 0.6667, 0.4997], ["Ga", 0.8333, 0.1667, 0.4997], ["N", 0.1667, 0.6667, 0.4857], ["N", 0.3333, 1.0, 0.4857], ["N", 0.1667, 0.1667, 0.4857], ["N", 0.3333, 0.5, 0.4857], ["N", 0.5, 0.8333, 0.4857], ["N", 0.5, 0.3333, 0.4857], ["N", 0.6667, 0.6667, 0.4857], ["N", 0.8333, 1.0, 0.4857], ["N", 0.6667, 0.1667, 0.4857], ["N", 0.8333, 0.5, 0.4857], ["N", 0.0, 0.8333, 0.4857], ["N", 1.0, 0.3333, 0.4857], ["Ga", 0.1667, 0.6667, 0.443], ["Ga", 0.3333, 1.0, 0.443], ["Ga", 0.1667, 0.1667, 0.443], ["Ga", 0.3333, 0.5, 0.443], ["Ga", 0.5, 0.8333, 0.443], ["Ga", 0.5, 0.3333, 0.443], ["Ga", 0.6667, 0.6667, 0.443], ["Ga", 0.8333, 1.0, 0.443], ["Ga", 0.6667, 0.1667, 0.443], ["Ga", 0.8333, 0.5, 0.443], ["Ga", 0.0, 0.8333, 0.443], ["Ga", 1.0, 0.3333, 0.443], ["N", 0.0, 0.5, 0.429], ["N", 0.1667, 0.8333, 0.429], ["N", 0.0, 0.0, 0.429], ["N", 0.1667, 0.3333, 0.429], ["N", 0.3333, 0.6667, 0.429], ["N", 0.3333, 0.1667, 0.429], ["N", 0.5, 0.5, 0.429], ["N", 0.6667, 0.8333, 0.429], ["N", 0.5, 0.0, 0.429], ["N", 0.6667, 0.3333, 0.429], ["N", 0.8333, 0.6667, 0.429], ["N", 0.8333, 0.1667, 0.429], ["Ga", 0.0, 0.5, 0.3862], ["Ga", 0.1667, 0.8333, 0.3862], ["Ga", 0.0, 0.0, 0.3862], ["Ga", 0.1667, 0.3333, 0.3862], ["Ga", 0.3333, 0.6667, 0.3862], ["Ga", 0.3333, 0.1667, 0.3862], ["Ga", 0.5, 0.5, 0.3862], ["Ga", 0.6667, 0.8333, 0.3862], ["Ga", 0.5, 0.0, 0.3862], ["Ga", 0.6667, 0.3333, 0.3862], ["Ga", 0.8333, 0.6667, 0.3862], ["Ga", 0.8333, 0.1667, 0.3862], ["N", 0.1667, 0.6667, 0.3722], ["N", 0.3333, 1.0, 0.3722], ["N", 0.1667, 0.1667, 0.3722], ["N", 0.3333, 0.5, 0.3722], ["N", 0.5, 0.8333, 0.3722], ["N", 0.5, 0.3333, 0.3722], ["N", 0.6667, 0.6667, 0.3722], ["N", 0.8333, 1.0, 0.3722], ["N", 0.6667, 0.1667, 0.3722], ["N", 0.8333, 0.5, 0.3722], ["N", 0.0, 0.8333, 0.3722], ["N", 1.0, 0.3333, 0.3722], ["H", 0.3333, 1.0, 0.3499], ["H", 0.1667, 0.1667, 0.3499], ["H", 0.3333, 0.5, 0.3499], ["H", 0.5, 0.8333, 0.3499], ["H", 0.6667, 0.6667, 0.3499], ["H", 0.6667, 0.1667, 0.3499], ["H", 0.8333, 0.5, 0.3499], ["H", 0.0, 0.8333, 0.3499], ["H", 1.0, 0.3333, 0.3499], ["Ga", 0.9951, 0.495, 0.9997], ["Ga", 0.1706, 0.8318, 0.9987], ["Ga", 0.0051, 0.9986, 0.998], ["Ga", 0.1622, 0.3309, 0.9967], ["Ga", 0.3279, 0.6615, 0.9995], ["Ga", 0.3353, 0.1637, 0.9987], ["Ga", 0.5, 0.498, 0.0076], ["Ga", 0.6695, 0.8342, 0.0003], ["Ga", 0.4972, 0.9904, 0.9998], ["Ga", 0.6659, 0.3297, 0.0014], ["Ga", 0.8377, 0.6659, 0.0025], ["Ga", 0.837, 0.1669, 0.0003], ["N", 0.1625, 0.6632, 0.0139], ["N", 0.3355, 0.9984, 0.0139], ["N", 0.1696, 0.1681, 0.012], ["N", 0.3306, 0.4954, 0.0133], ["N", 0.4983, 0.8251, 0.0143], ["N", 0.498, 0.3299, 0.0149], ["N", 0.668, 0.666, 0.0146], ["N", 0.8393, 0.9997, 0.014], ["N", 0.664, 0.1608, 0.0136], ["N", 0.8308, 0.4962, 0.0152], ["N", 0.0056, 0.8337, 0.0141], ["N", 0.0014, 0.3329, 0.0143], ["Ga", 0.1654, 0.6666, 0.0563], ["Ga", 0.3336, 0.9995, 0.0563], ["Ga", 0.1668, 0.1672, 0.0554], ["Ga", 0.3303, 0.4991, 0.0569], ["Ga", 0.4996, 0.8323, 0.0566], ["Ga", 0.4993, 0.3308, 0.0576], ["Ga", 0.6683, 0.6686, 0.0577], ["Ga", 0.8353, 0.0007, 0.0563], ["Ga", 0.6662, 0.1651, 0.0564], ["Ga", 0.8337, 0.4994, 0.0572], ["Ga", 0.0022, 0.8348, 0.0565], ["Ga", 0.0003, 0.3335, 0.0564], ["N", 0.0, 0.5, 0.0708], ["N", 0.1667, 0.8333, 0.0708], ["N", 0.0, 0.0, 0.0708], ["N", 0.1667, 0.3333, 0.0708], ["N", 0.3333, 0.6667, 0.0708], ["N", 0.3333, 0.1667, 0.0708], ["N", 0.5, 0.5, 0.0708], ["N", 0.6667, 0.8333, 0.0708], ["N", 0.5, 0.0, 0.0708], ["N", 0.6667, 0.3333, 0.0708], ["N", 0.8333, 0.6667, 0.0708], ["N", 0.8333, 0.1667, 0.0708], ["Ga", 0.0, 0.5, 0.1135], ["Ga", 0.1667, 0.8333, 0.1135], ["Ga", 0.0, 0.0, 0.1135], ["Ga", 0.1667, 0.3333, 0.1135], ["Ga", 0.3333, 0.6667, 0.1135], ["Ga", 0.3333, 0.1667, 0.1135], ["Ga", 0.5, 0.5, 0.1135], ["Ga", 0.6667, 0.8333, 0.1135], ["Ga", 0.5, 0.0, 0.1135], ["Ga", 0.6667, 0.3333, 0.1135], ["Ga", 0.8333, 0.6667, 0.1135], ["Ga", 0.8333, 0.1667, 0.1135], ["N", 0.1667, 0.6667, 0.1275], ["N", 0.3333, 1.0, 0.1275], ["N", 0.1667, 0.1667, 0.1275], ["N", 0.3333, 0.5, 0.1275], ["N", 0.5, 0.8333, 0.1275], ["N", 0.5, 0.3333, 0.1275], ["N", 0.6667, 0.6667, 0.1275], ["N", 0.8333, 1.0, 0.1275], ["N", 0.6667, 0.1667, 0.1275], ["N", 0.8333, 0.5, 0.1275], ["N", 0.0, 0.8333, 0.1275], ["N", 1.0, 0.3333, 0.1275], ["Ga", 0.1667, 0.6667, 0.1703], ["Ga", 0.3333, 1.0, 0.1703], ["Ga", 0.1667, 0.1667, 0.1703], ["Ga", 0.3333, 0.5, 0.1703], ["Ga", 0.5, 0.8333, 0.1703], ["Ga", 0.5, 0.3333, 0.1703], ["Ga", 0.6667, 0.6667, 0.1703], ["Ga", 0.8333, 1.0, 0.1703], ["Ga", 0.6667, 0.1667, 0.1703], ["Ga", 0.8333, 0.5, 0.1703], ["Ga", 0.0, 0.8333, 0.1703], ["Ga", 1.0, 0.3333, 0.1703], ["N", 0.0, 0.5, 0.1843], ["N", 0.1667, 0.8333, 0.1843], ["N", 0.0, 0.0, 0.1843], ["N", 0.1667, 0.3333, 0.1843], ["N", 0.3333, 0.6667, 0.1843], ["N", 0.3333, 0.1667, 0.1843], ["N", 0.5, 0.5, 0.1843], ["N", 0.6667, 0.8333, 0.1843], ["N", 0.5, 0.0, 0.1843], ["N", 0.6667, 0.3333, 0.1843], ["N", 0.8333, 0.6667, 0.1843], ["N", 0.8333, 0.1667, 0.1843], ["Ga", 0.0, 0.5, 0.2271], ["Ga", 0.1667, 0.8333, 0.2271], ["Ga", 0.0, 0.0, 0.2271], ["Ga", 0.1667, 0.3333, 0.2271], ["Ga", 0.3333, 0.6667, 0.2271], ["Ga", 0.3333, 0.1667, 0.2271], ["Ga", 0.5, 0.5, 0.2271], ["Ga", 0.6667, 0.8333, 0.2271], ["Ga", 0.5, 0.0, 0.2271], ["Ga", 0.6667, 0.3333, 0.2271], ["Ga", 0.8333, 0.6667, 0.2271], ["Ga", 0.8333, 0.1667, 0.2271], ["N", 0.1667, 0.6667, 0.2411], ["N", 0.3333, 1.0, 0.2411], ["N", 0.1667, 0.1667, 0.2411], ["N", 0.3333, 0.5, 0.2411], ["N", 0.5, 0.8333, 0.2411], ["N", 0.5, 0.3333, 0.2411], ["N", 0.6667, 0.6667, 0.2411], ["N", 0.8333, 1.0, 0.2411], ["N", 0.6667, 0.1667, 0.2411], ["N", 0.8333, 0.5, 0.2411], ["N", 0.0, 0.8333, 0.2411], ["N", 1.0, 0.3333, 0.2411], ["H", 0.3333, 1.0, 0.2634], ["H", 0.1667, 0.1667, 0.2634], ["H", 0.3333, 0.5, 0.2634], ["H", 0.5, 0.8333, 0.2634], ["H", 0.6667, 0.6667, 0.2634], ["H", 0.6667, 0.1667, 0.2634], ["H", 0.8333, 0.5, 0.2634], ["H", 0.0, 0.8333, 0.2634], ["H", 1.0, 0.3333, 0.2634], ["O", 0.0059, 0.6747, 0.7511], ["Zr", 0.6703, 0.1564, 0.674], ["Zr", 0.8468, 0.6934, 0.7701], ["Zr", 0.9387, 0.2142, 0.852], ["Zr", 0.4099, 0.0361, 0.744], ["O", 0.014, 0.5356, 0.651], ["O", 0.5874, 0.5119, 0.8285], ["O", 0.3415, 0.6658, 0.6527], ["O", 0.8381, 0.6699, 0.9627], ["O", 0.879, 0.8753, 0.7519], ["O", 0.1168, 0.6286, 0.7017], ["Zr", 0.6422, 0.3666, 0.7283], ["O", 0.0131, 0.8568, 0.9095], ["O", 0.092, 0.8955, 0.8555], ["Zr", 0.4482, 0.9154, 0.8146], ["Al", 0.51, 0.2291, 0.9353], ["Zr", 0.2003, 0.9817, 0.9297], ["O", 0.6713, 0.3096, 0.6539], ["O", 0.8426, 0.0118, 0.697], ["Zr", 0.5678, 0.1803, 0.8781], ["O", 0.2869, 0.0331, 0.7135], ["O", 0.831, 0.1638, 0.9607], ["O", 0.3561, 0.1567, 0.9588], ["O", 0.1429, 0.3464, 0.9574], ["O", 0.4165, 0.4528, 0.8826], ["Zr", 0.1594, 0.0048, 0.6811], ["O", 0.5948, 0.1621, 0.7152], ["O", 0.2893, 0.6364, 0.9605], ["O", 0.2374, 0.8396, 0.9036], ["O", 0.8335, 0.4983, 0.7074], ["O", 0.2418, 0.5904, 0.9054], ["Zr", 0.538, 0.6656, 0.812], ["O", 0.1593, 0.5518, 0.7596], ["Zr", 0.717, 0.8891, 0.7317], ["O", 0.5605, 0.0491, 0.7823], ["O", 0.3678, 0.7327, 0.7905], ["O", 0.8707, 0.1136, 0.809], ["O", 0.8892, 0.3271, 0.8245], ["O", 0.8359, 0.6933, 0.6525], ["O", 0.9536, 0.5491, 0.9092], ["Zr", 0.8478, 0.8322, 0.934], ["O", 0.6015, 0.3764, 0.9104], ["Zr", 0.8541, 0.4887, 0.8328], ["Zr", 0.6702, 0.9071, 0.8724], ["Zr", 0.7634, 0.2027, 0.7876], ["O", 0.3273, 0.2241, 0.8134], ["O", 0.6221, 0.1577, 0.9205], ["O", 0.7647, 0.7583, 0.8048], ["Zr", 0.9914, 0.4755, 0.7324], ["O", 0.383, 0.1207, 0.9056], ["O", 0.6453, 0.3431, 0.9621], ["O", 0.8187, 0.3396, 0.7542], ["Zr", 0.0793, 0.4389, 0.9304], ["O", 0.678, 0.3716, 0.8604], ["O", 0.699, 0.7357, 0.7006], ["O", 0.686, 0.3358, 0.8037], ["Zr", 0.3463, 0.7853, 0.9307], ["O", 0.7997, 0.0707, 0.7556], ["O", 0.3138, 0.1774, 0.6546], ["O", 0.4374, 0.0625, 0.8429], ["O", 0.486, 0.2391, 0.7588], ["Zr", 0.8901, 0.8349, 0.8409], ["O", 0.1459, 0.8424, 0.6548], ["Al", 0.9851, 0.1775, 0.681], ["Zr", 0.3363, 0.3397, 0.6823], ["O", 0.3847, 0.6197, 0.842], ["O", 0.4729, 0.5027, 0.6542], ["O", 0.5148, 0.8082, 0.713], ["O", 0.5254, 0.0039, 0.6531], ["O", 0.0349, 0.9669, 0.8069], ["O", 0.5228, 0.8665, 0.9044], ["O", 0.3346, 0.5279, 0.7027], ["Zr", 0.6211, 0.5233, 0.8761], ["O", 0.0435, 0.5653, 0.8528], ["O", 0.7355, 0.6408, 0.9129], ["O", 0.129, 0.2388, 0.7751], ["O", 0.9777, 0.8399, 0.6963], ["O", 0.0278, 0.9777, 0.9583], ["O", 0.1421, 0.1794, 0.696], ["Zr", 0.3806, 0.6751, 0.7466], ["O", 0.9849, 0.003, 0.6535], ["O", 0.9479, 0.6538, 0.8038], ["O", 0.8536, 0.1801, 0.6547], ["O", 0.012, 0.3448, 0.7016], ["Zr", 0.17, 0.7321, 0.7805], ["O", 0.2339, 0.8167, 0.8231], ["Zr", 0.9661, 0.6637, 0.6796], ["O", 0.8568, 0.6477, 0.8605], ["Zr", 0.7917, 0.5063, 0.9352], ["O", 0.8841, 0.0048, 0.8572], ["O", 0.5899, 0.8751, 0.8297], ["O", 0.1535, 0.3252, 0.8368], ["Zr", 0.0594, 0.7118, 0.8798], ["O", 0.4962, 0.3748, 0.7061], ["Zr", 0.5248, 0.3645, 0.7954], ["Zr", 0.2276, 0.0061, 0.8233], ["O", 0.3975, 0.4743, 0.7902], ["O", 0.496, 0.9446, 0.9602], ["O", 0.1546, 0.3406, 0.6539], ["Zr", 0.6833, 0.021, 0.9373], ["O", 0.7929, 0.9578, 0.9107], ["O", 0.9572, 0.4751, 0.9602], ["O", 0.3206, 0.8192, 0.7441], ["O", 0.6772, 0.8264, 0.6516], ["Al", 0.8356, 0.8553, 0.6742], ["Zr", 0.164, 0.5168, 0.6746], ["Zr", 0.2639, 0.4816, 0.8698], ["O", 0.2727, 0.9622, 0.7808], ["Al", 0.2422, 0.3246, 0.8039], ["O", 0.6783, 0.7351, 0.8613], ["Zr", 0.9611, 0.0605, 0.7781], ["Zr", 0.5185, 0.6878, 0.6785], ["O", 0.6721, 0.5125, 0.7618], ["O", 0.5737, 0.7375, 0.7638], ["O", 0.7185, 0.1202, 0.8675], ["O", 0.2116, 0.8499, 0.9586], ["O", 0.043, 0.3287, 0.8902], ["O", 0.6976, 0.8513, 0.9609]]}, "definitions": "The barrier for holes is the channel's valence edge less the insulator's, and that for electrons is the insulator's conduction edge less the channel's. By our own rule, the glass's valence edge passes over one filled level for every 20 anions, which in oxides usually puts it 0.2 to 0.7 eV under the highest, and with nitrogen can put it further. Its conduction edge passes over up to as many empty levels that are spread over fewer than ten atoms.", "run_times": ["r²SCAN and HSE06 on the channel's crystal (4 atoms): 11 s on 16 vCPUs (Intel Xeon).", "melt, quench and vibrations of the glass with PET-MAD, 6 runs (103 atoms): 2,084 to 2,220 s each on 4 vCPUs (AMD EPYC).", "r²SCAN relaxation of the glass in the DFT code, 6 runs (103 atoms): 127 to 911 s each on 16 vCPUs (AMD EPYC, Intel Xeon).", "levels of the glass in the DFT code, once with HSE06 and twice with dielectric-dependent PBE0, 6 runs (103 atoms): 203 to 425 s each on 16 vCPUs (AMD EPYC, Intel Xeon).", "melt and quench of the insulator on the channel with PET-MAD, 10 runs (286 atoms): 629 to 1,552 s each on 16 vCPUs (AMD EPYC, Intel Xeon).", "r²SCAN relaxation of the stack in the DFT code, 10 runs (376 atoms): 419 to 1,064 s each on 16 vCPUs (AMD EPYC, Intel Xeon)."]}